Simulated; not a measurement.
{"formula": "Fe4GaAl3", "space_group": "Pmmm", "property": "magnetocrystalline anisotropy and orbital moments", "method": {"name": "r²SCAN with spin–orbit coupling, in the projected form, by second variation, summed by tetrahedra", "program": "dft", "known_error": "On 20 ferromagnetic metals in our tests, given their measured structures and orders, it had the measured easy direction for 16 and the anisotropy constant within a factor of two for 10, but another order can reverse its sign. r²SCAN has no unique form for spins that can tilt. On 60 random magnets with small cells, in the DFT code but with smearing, older PAW data and coarser k-meshes, the spin–orbit part in its multicollinear form, which we trust less, differed from the projected form's by a median of 21%, and had the other sign for 6. In the projected form, second variation came within 10% of self-consistent runs for 56 of the 58 of those that had both."}, "notes": ["These values belong to the calculated collinear order, which may well not be the real one, and another order would have others.", "The anisotropy is for 0 K, and includes the dipolar energy. We haven't tested the orbital moments against measurements.", "The remaining notes are on the crystal's structure and ground state.", "r²SCAN can give a metal moments that are too large, or that the real one lacks, and can choose the wrong order."], "caution": "The crystal's structure or ground state is in some doubt; see the notes after the results.", "values": {"anisotropy_constant_MJ_per_m3": 0.019, "anisotropy_energy_meV_per_magnetic_atom": 0.003, "hard_axis": "a", "direction_is_clear_of_the_k_point_error": false, "orbital_moments_μB": {"spins along b": {"Fe1": 0.063, "Fe2": 0.059, "Fe3": 0.06}, "spins along c": {"Fe1": 0.061, "Fe2": 0.059, "Fe3": 0.061}}}, "structure": {"cell": {"a": 3.732, "b": 3.7, "c": 7.403}, "sites": [["Fe", "1a", 0, 0, 0], ["Fe", "1c", 0, 0, 0.5], ["Fe", "2r", 0, 0.5, 0.2508], ["Ga", "1f", 0.5, 0.5, 0], ["Al", "1h", 0.5, 0.5, 0.5], ["Al", "2s", 0.5, 0, 0.2485]], "relaxed_in": "r²SCAN", "starting_structure": "a calculated one from the Alexandria database"}, "ground_state": {"method": "r²SCAN", "program": "dft", "energy_above_hull_meV_per_atom": 0, "magnetic_order": "antiferromagnetic"}, "notes_on_the_results": {"notes": ["In the calculated order, spins are parallel out to 3.70 Å, and opposed in all of the Fe1–Fe1 pairs at 3.73 Å and in all of the Fe2–Fe2 pairs at 3.73 Å. An element's sites are numbered as they come in the structure. The real crystal's pattern can be another.", "Spin–orbit coupling is added to the collinear state by second variation. In r²SCAN the spin moments within atomic spheres are Fe1 ±2.51, Fe2 ±2.48, Fe3 ±2.50 μB.", "The easiest direction comes out as b. Spins along c cost 0.0030 meV per magnetic atom more, and along a, the hardest, 0.2486. The barrier between the first two is K = 0.019 MJ/m³, to within about 0.046 from the k-points and how they are summed. K is too near its error, so which direction is easier isn't settled.", "In meV per magnetic atom, the energy along c less that along b is made of +0.0023 from spin–orbit coupling in second variation with smearing, +0.0007 from removing the smearing and +0.0000 from the dipolar fields between the atoms (without a sample's shape). Half the change in each element's spin–orbit energy is Fe +0.0020, Ga +0.0002, Al +0.0001. That splits what two elements cause together equally between them, and would add up to the first part if second order were exact.", "Orbital moments are means over a site's atoms, projected on orthogonalised (Löwdin) atomic orbitals, in second variation, and positive where parallel to the atom's spin.", "The dipolar part is summed over the spin density of the run without spin–orbit coupling. It leaves out each atom's field on itself, taking an atom to be all the points that lie nearest to it.", "In its projected form, r²SCAN sees the spin density only along the direction that is being tested, so a tilt of the spins away from that direction has no exchange field.", "The finest k-mesh has 2,000 points. The directions' energies are summed on it by tetrahedra, which have no smearing but converge more slowly with the k-mesh. The density, the spin and orbital moments and the elements' shares have a Gaussian smearing of 0.1 eV. The PAW data and the cutoff, of 561 eV, are the defaults of the DFT code.", "The remaining notes are on the crystal's structure and ground state.", "The crystal's relaxation moved far from the starting structure."]}, "run_times": {"this_property": ["r²SCAN single point (16 atoms, 250 k-points, spin-polarised): 51 s on 8 vCPUs (Intel Xeon).", "NumPy and SciPy, dipolar sum over the spin density: 9 s on 8 vCPUs (Intel Xeon).", "r²SCAN single point with force-theorem magnetic anisotropy, continued from the converged state (16 atoms, 250 k-points, 2,000-point k-mesh for the non-self-consistent bands, spin-polarised): 11 min on 8 vCPUs (Intel Xeon).", "Together these used 99 vCPU-minutes."]}}